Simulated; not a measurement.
{"formula": "Tl2Rh2NpS6", "space_group": "C2/m", "property": "effective masses", "method": {"name": "r²SCAN without spin–orbit coupling or phonons, as the bare bands' conductivity masses, averaged over each edge's carriers at 300 K", "program": "The DFT code and BoltzTraP2 26.3.1", "known_error": "We have no test on magnets or on f bands, whose masses depend strongly on the functional."}, "notes": ["A carrier's mass is the harmonic mean over directions.", "The distance to the next band is the least at one k-point, among the states within 0.1 eV of the edge.", "The masses are averaged over magnetic domains.", "The moments are held in their order, which a real crystal may have lost at 300 K. Another order, even of nearly the same energy, can halve or double a heavy mass.", "In reality an actinide's 5f bands are much changed by spin–orbit coupling and by correlation, which are left out, so the figures for any edge that is made of them are only a rough guide.", "The remaining notes are on the crystal's structure and ground state.", "A partly filled 5f shell has several states in r²SCAN, and a calculation can end in one that is up to 0.1 eV per atom above the lowest, with another gap and another ranking of the magnetic orders.", "The ground state's moments on neptunium are the spins alone, without the orbital moments that spin–orbit coupling brings. The real moments on neptunium, and their order, may be quite different, or they may vanish.", "r²SCAN puts the filled 5f levels of neptunium too high and the empty ones too low, so the real gap may be much wider than r²SCAN's.", "r²SCAN can choose the wrong magnetic order, or give one to a crystal that really has none."], "caution": "Some of these results are doubtful; see the notes after them.", "values": {"electron_mass_mₑ": 0.5, "electron_masses_by_direction_mₑ": {"at 13° from [10−1]": 0.24, "along b": 1.1, "at 20° from the normal to the bc plane": 1.1}, "electron_density_of_states_mass_mₑ": 0.98, "effective_density_of_conduction_states_at_300_K_per_cm3": 2.4e+19, "distance_to_the_next_conduction_band_of_its_spin_eV": 0.44, "hole_mass_mₑ": 2.0, "hole_masses_by_direction_mₑ": {"along b": 1.2, "at 22° from [101]": 2.2, "at 8° from [10−1]": 4.9}, "hole_density_of_states_mass_mₑ": 1.9, "effective_density_of_valence_states_at_300_K_per_cm3": 6.7e+19, "distance_to_the_next_valence_band_of_its_spin_eV": 0.11}, "structure": {"cell": {"a": 6.164, "b": 10.829, "c": 7.86, "beta": 103.35}, "sites": [["Tl", "4g", 0, 0.1554, 0], ["Rh", "4h", 0, 0.3339, 0.5], ["Np", "2c", 0, 0, 0.5], ["S", "4i", 0.3172, 0, 0.3175], ["S", "8j", 0.2362, 0.1839, 0.6821]], "relaxed_in": "r²SCAN", "starting_structure": "a calculated one from the Alexandria database"}, "ground_state": {"method": "r²SCAN", "program": "dft", "energy_above_hull_meV_per_atom": 14, "magnetic_order": "antiferromagnetic", "kind_of_order_is_decided_in_this_method": false}, "notes_on_the_results": {"notes": ["The gap of these bands, 0.57 eV, is well under HSE06's, 1.44, so a light band's mass is probably too light.", "The magnetic cell is twice as large as the crystal's primitive cell. That folds the bands, so the next band can be the same one, brought from another wavevector.", "The remaining notes are on the crystal's structure and ground state.", "The magnetic order is undecided, since the orders that were compared may have ended in different structures or states."]}, "run_times": {"this_property": ["r²SCAN single point with band energies, 6 runs (22 atoms, 90 k-points, spin-polarised): from 7.6 min (bands at 58 k-points) to 20 min (bands at 256 k-points) on 16 vCPUs (Intel Xeon), summing to 78 min.", "BoltzTraP2, band interpolation and Boltzmann transport (22 atoms, 18 bands, 564 irreducible k-points): 11 s on 4 vCPUs (AMD EPYC).", "Together these used 21 vCPU-hours."]}}